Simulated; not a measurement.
{"formula": "K5Pb2S5", "space_group": "C2/m", "property": "orbital make-up of the electronic states", "method": {"name": "r²SCAN+rVV10, with Löwdin's projections of the states", "program": "our DFT code", "known_error": "In our tests on 61 crystals, our DFT code and VASP agreed within 0.05 eV on a centre and 1 point on a share nine times in ten, but another choice of orbitals often changes a share by 10 to 60% of itself, and typically moves a centre by 0.1 eV, or by 0.3 for an early metal's d and 0.7 for a metal's p."}, "notes": ["Our DFT code projects the states on free atoms' orbitals, made orthogonal by Löwdin's method, and our own script averages over energy, so counts and shares are approximate.", "A shell's centre is the mean energy of the middle 80% of its filled states, over all its element's atoms, and its marks are the means around their 10% and 90% points. Its count includes its share of the bonds, so a formally empty shell has one too.", "Energies are from the Fermi level, and states are counted down to −17 eV. A shell may have gaps between its marks, so its centre is a mean and needn't be a level. Weight in a distant band can pull a mark far out, and the centre too.", "Densities of states are of both spins, and are converged to about 5%, except beside narrow peaks and in dips. Those at the Fermi level are averaged over about 0.1 eV, so beside a steep edge they take in its tail.", "The empty d shell of K isn't projected on, though those of Ca, Sr and Ba are. So the other atoms' figures take in part of that weight, and can read up to about a fifth higher than they would beside one of those three.", "The rest of the states lies in shells that aren't named, such as most elements' outer s, or in no orbital, as between the atoms. Most metals' empty p shells aren't projected on, so their neighbours' counts and shares take in part of that weight.", "These states are calculated without spin–orbit coupling, which would split Pb 6p."], "values": {"filled_shells": {"K 3p": {"electrons_per_atom": 6.0, "centre_eV": -14.34, "lower_mark_eV": -14.7, "upper_mark_eV": -13.8}, "Pb 6s": {"electrons_per_atom": 1.8, "centre_eV": -7.97, "lower_mark_eV": -12.1, "upper_mark_eV": -2.4}, "Pb 6p": {"electrons_per_atom": 1.8, "centre_eV": null, "lower_mark_eV": null, "upper_mark_eV": -2.0}, "S 3p": {"electrons_per_atom": 5.0, "centre_eV": -2.3, "lower_mark_eV": -4.0, "upper_mark_eV": -1.3}}, "states_at_the_fermi_level_per_eV_per_atom": 0.19, "mean_states_per_eV_per_atom_in_ranges_from_the_fermi_level": {"−1.5 to 0 eV": 0.22, "−0.3 to 0 eV": 0.12, "0 to 0.3 eV": 0.28, "0 to 1.5 eV": 0.061}, "shares_at_the_fermi_level_percent": {"S 3p": 71, "Pb 6s": 22, "Pb 6p": 2, "the rest": 6}, "states_at_the_fermi_level_per_eV_per_atom_of_its_element": {"Pb 6s": 0.26, "Pb 6p": 0.019, "S 3p": 0.33}}, "structure": {"cell": {"a": 14.289, "b": 4.493, "c": 12.159, "beta": 109.96}, "sites": [["K", "2a", 0, 0, 0], ["K", "4i", 0.1619, 0, 0.5593], ["K", "4i", 0.245, 0, 0.8595], ["Pb", "4i", 0.4503, 0, 0.703], ["S", "2d", 0, 0.5, 0.5], ["S", "4i", 0.1644, 0, 0.289], ["S", "4i", 0.3969, 0, 0.1095]], "relaxed_in": "r²SCAN+rVV10", "starting_structure": "a calculated one from the Alexandria database"}, "ground_state": {"method": "r²SCAN+rVV10", "program": "our DFT code", "energy_above_hull_meV_per_atom": 45, "magnetic_order": "none"}, "notes_on_the_results": {"notes": ["Part of Pb 6p lies far down, among the s bands, which pull its lower mark down to −12.3 eV, and can pull its centre too, which comes out at −4.44 eV, so neither is given as a value.", "Within 1.5 eV of the Fermi level the density of states, per eV and atom and averaged over about 0.1 eV, is highest (0.84) at the lower end of that range. Unaveraged, it is under 0.002, as in a gap or a very light band, from about +0.28 to +1.38 eV."]}, "run_times": {"this_property": ["Our DFT code, r²SCAN+rVV10 single point with density of states (12 atoms, 9×9×9 k-mesh, 16×16×16 k-mesh for the density of states): 3.0 min on 16 vCPUs (AMD EPYC)."]}}